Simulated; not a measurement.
{"formula": "Co(SCN)2", "space_group": "C2/m", "property": "magnetic ground state among collinear orders", "method": {"name": "r²SCAN+rVV10", "program": "dft", "known_error": "On insulators without a U in our tests, it told rightly whether a magnet has a net moment or is an antiferromagnet in 124 of 135, missed measured ordered moments by 0.4 μB on average, and gave an order to 9 of 22 that really have none."}, "notes": ["The moments are spins alone, and a site's is that within a sphere whose radius is about 0.4 of its atom's shortest bond.", "A real form can lie above another if it is made at high pressure or temperature. DFT can also misrank two forms, as r²SCAN puts rutile above anatase, and hcp Co above bcc.", "Without a U, the gap in r²SCAN+rVV10 of a compound with moments on an open d shell can be several times too narrow."], "caution": "Some of these results are doubtful; see the notes after them.", "structure": {"cell": {"a": 10.524, "b": 3.685, "c": 6.032, "beta": 105.55}, "sites": [["Co", "2a", 0, 0, 0], ["C", "4i", 0.2373, 0, 0.7856], ["N", "4i", 0.1363, 0, 0.8309], ["S", "4i", 0.3823, 0, 0.7325]], "relaxed_in": "r²SCAN+rVV10", "starting_structure": "a measured one from the Crystallography Open Database"}, "values": {"magnetic_order": "antiferromagnetic", "kind_of_order_is_decided_in_this_method": true, "net_moment_μB_per_formula_unit": 0.0, "site_moments_μB": {"Co": [2.38, -2.38], "N": [0.03, -0.03], "S": [0.05, -0.05, 0.0]}, "list_of_orders": [{"order": "the ground state's order (spins opposed in half of the Co–Co pairs at 3.68 Å, 1/4 at 5.58 Å and none at 6.03 Å)", "energy_meV_per_magnetic_atom": -5.2}, {"order": "spins opposed in half of the Co–Co pairs at 3.68 Å, 3/4 at 5.58 Å and half at 6.03 Å", "energy_meV_per_magnetic_atom": -4.6}, {"order": "spins opposed in half of the Co–Co pairs at 3.68 Å, 1/4 at 5.58 Å and all at 6.03 Å", "energy_meV_per_magnetic_atom": -4.5}, {"order": "spins opposed in half of the Co–Co pairs at 3.68 Å, 1/4 at 5.58 Å and half at 6.03 Å", "energy_meV_per_magnetic_atom": -4.4}, {"order": "spins opposed in all of the Co–Co pairs at 3.68 Å, half at 5.58 Å and all at 6.03 Å", "energy_meV_per_magnetic_atom": -4.3}, {"order": "parallel spins", "energy_meV_per_magnetic_atom": 0}]}, "measured": ["The measured magnetic order is antiferromagnetic, at 1.5 K, by neutron diffraction, on a powder (Bassey et al., arXiv:2003.03448, 2020).", "The measured ordered moment of its Co atoms is 3.02 μB, at 1.5 K, by neutron diffraction, on a powder (Bassey et al., arXiv:2003.03448, 2020).", "A real order can be non-collinear, or repeat over a longer distance than any of the few arrangements that are calculated.", "An ordered moment that is measured by neutrons includes the orbital part, and in an antiferromagnet is lowered by zero-point fluctuations of the spins, while a calculated one is the spin within a sphere."], "ground_state": {"method": "r²SCAN+rVV10", "program": "dft", "energy_above_hull_meV_per_atom": 366}, "notes_on_the_results": {"notes": ["By their coarse meshes of k-points, the list's energies can be several meV off.", "Started from a learned potential's guess instead, DFT relaxes the crystal into another form, with space group P-1 and 15.14 Å³ per atom, which is 9 meV per atom lower. That form is antiferromagnetic, with moments of up to 0.93 μB within atomic spheres.", "Another structure of this formula, in space group C2/m too, with much the same sites but 7% smaller in volume, lies 6 meV per atom below the crystal.", "Spins are opposed in half of the Co–Co pairs at 3.69 Å. The spins form (110) layers 3.5 Å apart, two up and two down.", "This is the lowest state found from 11 collinear starts. The list's distances and energies, per Co, are from rougher runs with fewer k-points, on the structure relaxed from parallel spins. With the two compared states relaxed and with the full k-points, this state lies 5.5 meV per Co below parallel spins. The list leaves out further states, from −4.0 up."]}}